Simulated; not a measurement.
{"formula": "Nb3V3Rh2", "space_group": "Pmm2", "property": "magnetic ground state among collinear orders", "method": {"name": "r²SCAN", "program": "dft", "known_error": "On metals of V to Ni other than oxides and halides in our tests, it told rightly whether a magnet has a net moment or is an antiferromagnet in 82 of 96, made strong magnets' net moments 14% too large on average, and gave moments to 13 of 22 that have no magnetic order. Its competing phases and elements may have used any of our builds. Put on one zero, their energies agreed within 0.13 meV per atom in nine of ten, but about one magnetic run in fifty ended in another state."}, "values": {"magnetic_order": "none", "kind_of_order_is_decided_in_this_method": true, "net_moment_μB_per_formula_unit": 0.0}, "structure": {"cell": {"a": 4.939, "b": 5.013, "c": 4.945}, "sites": [["Nb", "1a", 0, 0, 0], ["Nb", "2h", 0.5, 0.2516, 0.2631], ["V", "1a", 0, 0, 0.5061], ["V", "2f", 0.248, 0.5, 0.7556], ["Rh", "1b", 0, 0.5, 0.2616], ["Rh", "1c", 0.5, 0, 0.7562]], "relaxed_in": "r²SCAN", "starting_structure": "a calculated one from the Open Quantum Materials Database"}, "ground_state": {"method": "r²SCAN", "program": "dft", "energy_above_hull_meV_per_atom": 69}, "notes_on_the_results": {"notes": ["No lower state came from starting with parallel or opposed spins."]}}